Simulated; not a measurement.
{"formula": "Sr2YFe3O8", "space_group": "P4/mmm", "property": "band gap and magnetic moments under pressure", "method": {"name": "r²SCAN+U (U = 2.5 eV on Fe), from cells of slightly less and more volume with the shape and atoms relaxed, at 0 K", "program": "dft", "known_error": "In our tests of r²SCAN on nine mostly stiff crystals without moments, the gap's dE/d ln V was on average 1.0 eV from the measured one and its dE/dP 7 meV per GPa, though a soft crystal's error per GPa can be many times that, and those tests say nothing of a magnet's slopes."}, "notes": ["The remaining notes are on the crystal's structure and ground state.", "In our tests on oxides, the gap in r²SCAN with a U missed measured ones by 0.5 eV on average, and was about as often too wide as too narrow.", "r²SCAN+U can choose the wrong magnetic order, or give one to a crystal that really has none."], "values": {"gap_slope_with_pressure_meV_per_GPa": -45.3, "gap_slope_with_log_volume_eV": 6.56, "least_direct_gap_slope_with_log_volume_eV": 5.19, "log_moment_slope_with_log_volume": 0.13, "hydrostatic_bulk_modulus_GPa": 145}, "structure": {"cell": {"a": 3.862, "c": 11.723}, "sites": [["Sr", "2g", 0, 0, 0.3482], ["Y", "1a", 0, 0, 0], ["Fe", "1d", 0.5, 0.5, 0.5], ["Fe", "2h", 0.5, 0.5, 0.163], ["O", "2e", 0, 0.5, 0.5], ["O", "2h", 0.5, 0.5, 0.3199], ["O", "4i", 0, 0.5, 0.119]], "relaxed_in": "r²SCAN+U (U = 2.5 eV on Fe)", "starting_structure": "a calculated one from the Materials Project"}, "ground_state": {"method": "r²SCAN+U", "program": "dft", "energy_above_hull_meV_per_atom": 0, "band_gap_eV": 1.55, "magnetic_order": "antiferromagnetic"}, "notes_on_the_results": {"notes": ["With 2% less and more volume (steps of 0.02 in ln V), and the shape and atoms relaxed, in the same magnetic order, the pressure changes by +3.01 and −2.78 GPa, which is a bulk modulus of 145 GPa. Each 1% of volume changes a by 0.24% and c by 0.53%.", "The r²SCAN+U gap changes by −132 meV when squeezed and by +131 meV when stretched, so dE/d ln V is 6.56 eV and dE/dP is −45.3 meV per GPa.", "The least direct gap changes by −104 meV when squeezed and by +104 meV when stretched, so its dE/d ln V is 5.19 eV and its dE/dP is −35.9 meV per GPa.", "The integral of the spin density's size, which is 0.94 μB per atom, changes by −0.28% when squeezed and by +0.25% when stretched, so d ln m/d ln V is 0.13."]}, "run_times": {"this_property": ["r²SCAN+U relaxation in a fixed cell, 5 runs (28 atoms, 147 k-points, spin-polarised): from 25 s (2 steps) to 41 s (4 steps) on 16 vCPUs (AMD EPYC), summing to 2.7 min.", "r²SCAN+U single point with band energies, 3 runs (28 atoms, 147 k-points, bands at 22 k-points, spin-polarised): 23 to 30 s each on 16 vCPUs (AMD EPYC), summing to 78 s.", "Together these used 64 vCPU-minutes."]}}